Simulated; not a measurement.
{"material": "amorphous SiO₂/largely crystalline HfO₂ with an oxide layer of Pr", "family": "dipole layers between amorphous silica and largely crystalline hafnia", "design": {"dopant": "Pr", "codopant": null, "share": 50}, "added_cations_1e14_per_cm2": {"Pr": 7.26}, "method": "Learned potentials made this structure. NEP89 quenched the two films, and PET-MAD relaxed them, and then, with every mass set to 25 u, melted the middle of the stack at 5000 K, held it at 3200 K for 4.5 ps, cooled it to 1400 K in 9 ps and then to 100 K, and relaxed it. r²SCAN in our DFT code at 500 eV (PAW, Γ point, dipole correction) then relaxed it for up to 12 steps, towards 0.12 eV/Å. Atoms tagged 0 stayed where the potentials put them, and those tagged 2 moved as one body. The undoped stacks' and crystalline oxides' values were calculated beforehand in our DFT code, with the same PAW files. A threshold shift is the vacuum step of a blank, which is the same stack with a layer of HfO₂, less this stack's. The learned potential is poor for open 4f shells, so it melted La in place of Pr, and only the DFT relaxation tells the two apart. There Pr is trivalent, with its 4f electrons held in the core, so their levels are left out of the gap.", "check_against_measurements": "This method missed its check: for six elements, differences between mean shifts were 0.32 V off, where 0.25 was allowed and predicting no change gives 0.44. That supports a large change's direction, and not its size. The other quantities are unchecked. No measured shift was compared for Pr.", "limits": "There is no silicon channel, gate metal or fixed charge, and the layer was put at the interface by hand. The potentials have no explicit long-range electrostatics. PET-MAD's energies favour large dipoles more than r²SCAN's do, so it probably exaggerates differences between layers. The slab's free faces can set its gap. The melt's height is fixed by an assumed volume for each oxide, which the added thickness mostly repeats.", "note": "This is one small glass. Its step scatters from glass to glass by 0.6 to 1.2 V, depending on the layer, so only the mean of many is a prediction. A state's shares are as our DFT code divides it among the atoms, and another division would give other shares.", "caution": "Some of these results are doubtful; see the notes after them.", "zero_of_the_shifts": "The blank only adds HfO₂ to HfO₂, which should shift nothing, yet its vacuum step lies 0.26 ± 0.05 V from that of the stack with no layer, for an unknown cause. So the zero of these shifts is unsure by about that much, and those from the blank were mostly more negative than the measured ones.", "threshold_shift_of_all_cells_V": {"mean": -0.682, "standard_error": 0.071, "cells": 128, "mean_from_the_stack_with_no_layer": -0.417}, "r2SCAN": {"vacuum_step_hafnia_less_silica_eV": -0.968, "slab_gap_eV": 4.308, "highest_filled_state_shares": {"Si": 0.02, "O": 0.95, "Hf": 0.02, "Pr": 0.01}, "lowest_empty_state_shares": {"Si": 0.08, "O": 0.58, "Hf": 0.16, "Pr": 0.19}, "threshold_shift_V": -0.726, "largest_force_left_eV_per_angstrom": 0.073, "dopants": {"Pr": {"effective_coordination_number": 5.26, "oxygen_bond_angstrom": 2.396, "share_of_its_oxygens_on_Si": 0.64, "share_of_its_oxygens_on_Hf": 0.45}}, "Si_O_Si_bridges": 38, "oxygens_on_one_Si": 20, "O_O_bonds": 0}, "structure_from_the_learned_potentials": {"cell_angstrom": [10.5, 10.5, 29.0], "elements": "Si O O O O O Si O O O O O Si Si O Si O O O Si O O O Si O Si Si Si O O Si Si O Si Si Si O O O Si Si O Si O O Si O O O O O Si O Si O O O O Si O Si O Si O O O O O O O O O O O O O O O Hf Hf O O O O O Hf Hf Hf Hf O O O O O O O Hf O Hf Hf O Hf O Hf Hf O O O O O Hf O O O O O O Hf O O O Hf O O Hf Hf O Hf O O Hf O Hf Hf O Hf O O O O O O Hf Hf O O O O Pr Pr Pr O O Pr O O Pr O O Pr Pr O Pr O", "tags": "11011111001111111000010010000111011000100000100000101010101000101110011111122212122121211121221121222221222111211212211212111112221221221112221111111111111111111111", "positions_angstrom": [[8.742, 2.461, 11.213], [1.36, 6.844, 12.123], [5.498, 1.942, 7.601], [4.734, 3.109, 14.672], [7.902, 3.774, 10.694], [3.176, 7.51, 10.295], [2.343, 6.538, 9.256], [2.956, 1.666, 16.412], [8.62, 5.064, 6.501], [3.021, 6.167, 7.807], [3.386, 8.275, 12.876], [9.051, 5.855, 11.68], [6.75, 8.133, 10.628], [8.629, 5.917, 13.258], [3.536, 5.433, 12.506], [9.591, 8.439, 14.648], [6.665, 6.415, 10.867], [2.45, 4.68, 5.598], [6.457, 4.384, 7.83], [3.416, 8.642, 6.062], [3.221, 0.674, 7.241], [8.34, 5.788, 9.022], [1.993, 8.897, 6.858], [6.089, 3.212, 6.778], [8.572, 7.452, 13.785], [8.752, 9.887, 7.123], [2.376, 6.126, 6.292], [6.188, 8.374, 7.613], [5.011, 3.895, 5.775], [3.901, 1.392, 9.712], [2.088, 5.349, 11.832], [3.624, 0.299, 15.594], [9.232, 0.253, 5.823], [7.979, 5.411, 10.545], [0.083, 3.668, 13.518], [0.744, 7.982, 7.384], [3.233, 3.182, 7.593], [9.786, 8.64, 7.295], [1.014, 7.449, 8.907], [7.53, 5.58, 7.617], [8.826, 3.444, 6.402], [0.48, 1.343, 7.441], [0.002, 1.269, 5.881], [3.533, 9.895, 5.032], [2.04, 5.227, 10.188], [3.462, 3.5, 5.994], [7.404, 2.807, 5.931], [4.726, 8.61, 6.995], [8.807, 0.345, 8.442], [3.287, 2.171, 5.087], [8.812, 9.316, 15.756], [3.953, 1.818, 8.142], [1.764, 9.536, 11.308], [2.821, 0.724, 5.634], [2.711, 9.508, 16.279], [9.991, 2.781, 5.474], [5.172, 10.48, 15.851], [9.069, 2.975, 7.944], [5.178, 6.528, 16.803], [6.768, 6.92, 7.195], [9.789, 1.638, 8.501], [0.836, 6.633, 6.454], [2.351, 8.075, 11.632], [7.237, 9.408, 6.949], [5.774, 8.727, 11.769], [9.963, 1.946, 10.109], [1.274, 4.151, 12.541], [3.229, 7.18, 5.381], [1.272, 0.677, 5.12], [8.288, 8.526, 10.709], [7.196, 5.234, 13.502], [6.09, 8.506, 9.202], [1.486, 7.186, 18.133], [8.965, 5.419, 20.326], [6.355, 2.048, 20.218], [10.098, 5.409, 23.919], [2.041, 5.415, 23.958], [7.609, 3.667, 22.15], [3.556, 3.652, 16.054], [0.893, 0.159, 23.539], [5.149, 4.987, 16.37], [10.136, 3.658, 21.962], [2.042, 8.908, 23.959], [9.065, 8.886, 20.333], [4.843, 5.421, 23.9], [10.236, 0.114, 19.824], [3.474, 8.914, 22.424], [10.457, 3.666, 19.903], [2.479, 5.422, 18.592], [6.133, 8.977, 19.57], [4.844, 1.92, 23.902], [2.401, 5.329, 16.167], [10.135, 7.161, 21.962], [4.884, 7.166, 21.942], [6.457, 6.961, 17.731], [3.776, 2.04, 20.261], [8.726, 5.416, 22.446], [3.72, 5.396, 20.204], [8.726, 1.917, 22.446], [0.894, 7.161, 23.541], [7.612, 7.168, 22.151], [6.134, 0.169, 23.534], [4.843, 8.918, 23.898], [2.404, 9.048, 18.508], [0.895, 3.66, 23.541], [2.355, 0.161, 22.141], [4.883, 3.664, 21.946], [6.599, 3.66, 18.228], [8.243, 1.945, 16.403], [6.258, 5.523, 19.942], [6.136, 3.668, 23.534], [9.294, 6.772, 18.162], [1.037, 1.894, 20.04], [7.283, 5.418, 23.963], [1.01, 5.459, 19.986], [2.358, 3.664, 22.144], [10.099, 8.917, 23.918], [5.276, 0.32, 19.847], [4.032, 6.918, 17.976], [2.045, 1.91, 23.958], [6.326, 0.731, 18.169], [6.136, 7.168, 23.531], [8.094, 5.149, 16.42], [3.83, 3.602, 18.172], [5.167, 7.27, 19.828], [7.799, 5.396, 18.519], [3.704, 0.156, 18.596], [3.475, 1.913, 22.427], [7.286, 1.92, 23.968], [7.608, 0.17, 22.152], [5.214, 3.699, 19.81], [7.283, 8.92, 23.964], [3.474, 5.416, 22.426], [2.503, 1.862, 18.642], [2.355, 7.164, 22.139], [8.726, 8.919, 22.445], [1.001, 8.967, 19.92], [1.341, 3.684, 18.166], [1.158, 0.246, 18.129], [4.882, 0.167, 21.945], [10.103, 1.91, 23.915], [10.134, 0.157, 21.959], [10.297, 7.236, 19.82], [7.82, 2.018, 18.579], [3.331, 0.414, 13.984], [0.183, 7.443, 15.326], [3.596, 8.604, 20.182], [9.8, 5.055, 14.018], [5.321, 6.69, 13.034], [6.908, 3.53, 15.35], [2.459, 7.604, 15.044], [9.037, 0.32, 18.225], [4.954, 7.406, 15.464], [10.323, 5.263, 16.492], [9.021, 1.933, 20.297], [7.993, 1.105, 11.543], [9.739, 9.977, 11.447], [9.192, 3.736, 18.361], [10.268, 9.548, 13.68], [6.848, 9.413, 17.024], [3.988, 0.134, 11.82], [9.547, 2.837, 12.593], [10.17, 0.841, 16.14], [0.446, 2.966, 14.904]]}, "structure_after_r2SCAN": {"cell_angstrom": [10.5, 10.5, 29.0], "elements": "Si O O O O O Si O O O O O Si Si O Si O O O Si O O O Si O Si Si Si O O Si Si O Si Si Si O O O Si Si O Si O O Si O O O O O Si O Si O O O O Si O Si O Si O O O O O O O O O O O O O O O Hf Hf O O O O O Hf Hf Hf Hf O O O O O O O Hf O Hf Hf O Hf O Hf Hf O O O O O Hf O O O O O O Hf O O O Hf O O Hf Hf O Hf O O Hf O Hf Hf O Hf O O O O O O Hf Hf O O O O Pr Pr Pr O O Pr O O Pr O O Pr Pr O Pr O", "tags": "11011111001111111000010010000111011000100000100000101010101000101110011111122212122121211121221121222221222111211212211212111112221221221112221111111111111111111111", "positions_angstrom": [[8.845, 2.571, 11.196], [1.506, 7.035, 12.088], [5.498, 1.942, 7.601], [4.838, 3.431, 14.368], [7.982, 3.868, 10.685], [3.242, 7.646, 10.155], [2.382, 6.599, 9.233], [3.048, 2.049, 16.085], [8.62, 5.064, 6.501], [3.021, 6.167, 7.807], [3.519, 8.552, 12.637], [9.244, 5.982, 11.506], [6.906, 8.245, 10.546], [8.801, 6.146, 13.068], [3.678, 5.683, 12.534], [9.675, 8.702, 14.431], [6.796, 6.539, 10.812], [2.45, 4.68, 5.598], [6.457, 4.384, 7.83], [3.416, 8.642, 6.062], [3.221, 0.674, 7.241], [8.406, 5.812, 8.957], [1.993, 8.897, 6.858], [6.089, 3.212, 6.778], [8.743, 7.722, 13.469], [8.752, 9.887, 7.123], [2.376, 6.126, 6.292], [6.188, 8.374, 7.613], [5.011, 3.895, 5.775], [3.916, 1.453, 9.7], [2.252, 5.535, 11.843], [3.642, 0.663, 15.282], [9.232, 0.253, 5.823], [8.08, 5.502, 10.492], [0.22, 3.872, 13.424], [0.744, 7.982, 7.384], [3.233, 3.182, 7.593], [9.786, 8.64, 7.295], [1.012, 7.446, 8.902], [7.53, 5.58, 7.617], [8.826, 3.444, 6.402], [0.48, 1.343, 7.441], [0.002, 1.269, 5.881], [3.533, 9.895, 5.032], [2.172, 5.325, 10.218], [3.462, 3.5, 5.994], [7.404, 2.807, 5.931], [4.726, 8.61, 6.995], [8.807, 0.345, 8.442], [3.287, 2.171, 5.087], [8.813, 9.585, 15.456], [3.953, 1.818, 8.142], [1.765, 9.673, 11.105], [2.821, 0.724, 5.634], [2.735, 9.882, 15.97], [9.991, 2.781, 5.474], [5.19, 10.812, 15.452], [9.069, 2.975, 7.944], [5.266, 6.954, 16.441], [6.768, 6.92, 7.195], [9.789, 1.638, 8.501], [0.836, 6.633, 6.454], [2.432, 8.266, 11.459], [7.237, 9.408, 6.949], [6.019, 8.887, 11.731], [10.037, 1.981, 10.083], [1.477, 4.305, 12.526], [3.229, 7.18, 5.381], [1.272, 0.677, 5.12], [8.441, 8.616, 10.468], [7.362, 5.476, 13.3], [6.088, 8.56, 9.189], [1.584, 7.596, 17.772], [9.053, 5.83, 19.93], [6.455, 2.496, 19.828], [10.187, 5.835, 23.511], [2.13, 5.841, 23.55], [7.698, 4.093, 21.742], [3.611, 4.042, 15.648], [0.982, 0.586, 23.131], [5.206, 5.445, 15.912], [10.224, 4.085, 21.554], [2.131, 9.335, 23.55], [9.139, 9.296, 19.931], [4.932, 5.847, 23.492], [10.286, 0.525, 19.423], [3.562, 9.34, 22.016], [10.537, 4.085, 19.513], [2.575, 5.842, 18.238], [6.187, 9.434, 19.123], [4.933, 2.346, 23.494], [2.456, 5.743, 15.755], [10.224, 7.587, 21.554], [4.973, 7.592, 21.534], [6.549, 7.413, 17.34], [3.872, 2.485, 19.846], [8.815, 5.843, 22.038], [3.819, 5.813, 19.823], [8.814, 2.343, 22.038], [0.982, 7.588, 23.133], [7.7, 7.595, 21.743], [6.223, 0.595, 23.126], [4.932, 9.344, 23.49], [2.464, 9.467, 18.141], [0.984, 4.087, 23.133], [2.444, 0.587, 21.732], [4.972, 4.09, 21.538], [6.678, 4.084, 17.787], [8.333, 2.307, 16.038], [6.34, 5.951, 19.526], [6.224, 4.094, 23.125], [9.416, 7.167, 17.791], [1.119, 2.315, 19.655], [7.372, 5.845, 23.555], [1.105, 5.878, 19.623], [2.446, 4.09, 21.736], [10.187, 9.343, 23.51], [5.346, 0.787, 19.44], [4.123, 7.303, 17.604], [2.134, 2.336, 23.55], [6.325, 1.236, 17.746], [6.224, 7.595, 23.123], [8.172, 5.62, 16.056], [3.91, 4.04, 17.76], [5.261, 7.704, 19.44], [7.892, 5.834, 18.11], [3.736, 0.572, 18.246], [3.563, 2.34, 22.018], [7.374, 2.346, 23.56], [7.696, 0.596, 21.744], [5.308, 4.129, 19.396], [7.372, 9.346, 23.556], [3.562, 5.842, 22.018], [2.564, 2.291, 18.252], [2.444, 7.59, 21.731], [8.814, 9.346, 22.037], [1.075, 9.407, 19.55], [1.417, 4.128, 17.808], [1.179, 0.676, 17.729], [4.971, 0.593, 21.537], [10.192, 2.337, 23.507], [10.222, 0.583, 21.551], [10.405, 7.655, 19.432], [7.904, 2.427, 18.165], [3.23, 0.774, 13.712], [0.253, 7.724, 15.116], [3.672, 8.992, 19.786], [9.958, 5.291, 13.848], [5.487, 6.934, 12.968], [6.975, 3.909, 15.134], [2.508, 7.944, 14.752], [9.027, 0.663, 17.856], [5.036, 7.885, 15.144], [10.453, 5.583, 16.232], [9.106, 2.35, 19.883], [8.105, 1.224, 11.556], [9.841, 10.097, 11.326], [9.27, 4.155, 17.967], [10.432, 9.84, 13.548], [6.875, 9.839, 16.685], [4.149, 0.266, 11.716], [9.711, 3.005, 12.514], [10.225, 1.079, 15.785], [0.563, 3.217, 14.83]]}, "notes_on_the_results": {"known_limit": "Where our DFT code holds a lanthanide's 4f shell in the core, it uses pslibrary's PAW files with an added f projector. That projector was set by agreement with VASP, so a repeat in VASP isn't wholly independent. "}, "run_times": ["melt and quench of 2 cells with the learned potential PET-MAD, 64 runs (164 atoms): 1,977 to 4,476 s each on 4 vCPUs (AMD EPYC, Intel Xeon).", "r²SCAN relaxation in our DFT code, 128 runs (164 atoms): 141 to 1,120 s each on 16 vCPUs (AMD EPYC, Intel Xeon).", "HSE06 single point in our DFT code, 4 runs (164 atoms): 504 to 854 s each on 16 vCPUs (AMD EPYC, Intel Xeon)."]}